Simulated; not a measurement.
{"formula": "BaTiO3", "space_group": "R3m", "property": "point defect", "of": {"defect": "K on Ba's site"}, "method": {"name": "r²SCAN supercell at one k-point, searched from several starting structures in PBEsol, corrected for its size, and set against HSE06's band edges, with the energies of the states that are stable or nearly so from a larger supercell of 130 atoms", "program": "VASP 6.6.1, with our DFT code for the band edges and the permittivity, and pydefect 0.10.1 for the correction", "known_error": "Twenty-four acceptors' levels were 0.26 eV from measured ones on average, and mostly too deep; formation energies were 0.5 eV off for Schottky and Frenkel pairs, nearly all in halides, and a like calculation of neutral oxygen vacancies was 0.8 eV off; those tests had no larger supercell, with which 21 acceptors' error fell from 0.22 to 0.16 eV."}, "notes": ["Charges from +1 to −1 were calculated, in a supercell of 60 atoms whose images lie 9.8 Å apart. There, at one mean-value k-point, away from Γ, VASP relaxed 17 defect structures with PBEsol, and then, with r²SCAN, the best at each charge that the defect held. A relaxation stops, often at its first step in the second functional, once it is predicted to gain under 4 meV more in the first or 8 meV in the second, and that gain is counted. One that runs out of steps may have up to 50 meV left. The size correction (after Kumagai and Oba) uses a static permittivity of 24 to 46 by axis.", "This K has no valence electron left to give once the defect's charge is −1, so at +1 the further holes are on the host's atoms, some of which may have formed a new bond. Only the nearest neighbours are listed, so longer bonds may be left out. In such a compound of Ti, HSE06's gap may be too wide as well as too narrow, and the levels' depths err with it. The edges' error also passes into the formation energies of charged states, and of those with a shallow or localised carrier.", "The remaining notes are on the crystal's structure and ground state.", "The gap in r²SCAN is typically 20 to 30% too narrow, by our tests."], "caution": "Some of these results are doubtful; see the notes after them.", "structure": {"cell": {"a": 5.68, "c": 6.994}, "sites": [["Ba", "3a", 0, 0, 0], ["Ti", "3a", 0, 0, 0.4865], ["O", "9b", 0.1635, 0.8365, 0.3496]], "relaxed_in": "r²SCAN", "starting_structure": "a measured one from the Crystallography Open Database"}, "values": {"host_band_gap_eV": 3.96, "stable_charges": [-1], "further_charges_may_be_stable": true, "transition_levels": [], "formation_energy_with_fermi_level_at_valence_band_top_eV": {"-1": 1.99}, "formation_energy_with_fermi_level_in_mid_gap_eV": 0.01, "growth_for_these_energies": {"favours_the_defect": "most", "chemical_potentials_from_elements_at_0_K_eV": {"K": -2.27, "Ba": -5.65}, "in_equilibrium_with": ["O₂ gas at 1000 K and 1 bar", "solid K₂TiO₃ from the Materials Project", "solid K₂Ti₃O₇ (structure by analogy)"]}}, "ground_state": {"method": "r²SCAN", "program": "our DFT code", "energy_above_hull_meV_per_atom": 0, "magnetic_order": "none"}, "notes_on_the_results": {"notes": ["Aligned by the mean electrostatic potential, HSE06's valence-band top lies 0.71 eV below r²SCAN's, and its conduction-band bottom 0.42 eV above r²SCAN's, whose gap is 2.82 eV with the supercell's settings. Unless it is said below, a deep level stays put while those edges move, so its depth changes by that edge's shift.", "With r²SCAN, VASP also relaxed the states that are stable or nearly so in a larger supercell, of 130 atoms whose images lie 12.7 Å apart, and corrected them likewise. That changed their energies by −0.01 eV at +1, −0.03 eV at 0 with the hole trapped and −0.01 eV at −1. The results include those changes, while the structures, the relaxation that follows a capture and any other state's energy are the first cell's. Counting from the valence-band top, the first cell alone gave (+1/−1) at 0.47 eV. Not all of that is settled.", "At a charge of −1, it has 12 O at 2.81 to 2.94 Å and 4 Ti at 3.39 to 3.42 Å, where Ba had 12 O at 2.78 to 2.93 Å and 4 Ti at 3.40 to 3.45 Å. At a charge of +1, it has 12 O at 2.56 to 3.11 Å, where Ba had 12 O at 2.78 to 2.93 Å, and one O atom has moved 0.7 Å off its site.", "The following capture's numbers are only for information, and aren't settled, since the energy of one of its two charges isn't. At a charge of 0 the defect can capture an electron from the conduction-band bottom, which frees 3.53 eV. The atoms then move, by 1.7 amu^½ Å in mass-weighted distance, and give 0.86 eV to phonons, so the emission peaks at 2.67 eV. Of that relaxation, 0.36 eV is the correction for the cell's size, mostly for the ions' polarisation beyond it. The motion and its forces are only those within the cell. By the forces that set off that motion, the phonons' mean energy is 57 meV, and so the Huang–Rhys factor is 15. That makes the band 0.52 eV wide at half its height in the cold, and 0.58 eV at 300 K. The two states' parabolas cross 2.1 eV up, which is the classical barrier to capture without light. Any error in HSE06's gap passes into these energies. This capture is at the level (0/−1), 0.43 eV above the valence-band top and 3.53 eV below the conduction-band bottom. That isn't among the levels above, since the state at a charge of 0 misses being stable by 0.04 eV where it comes nearest. In that state the hole traps itself. 61% of its orbital is on one O. The O's 2 bonds to Ti, of 1.89 to 2.10 Å, lengthen by between 0.04 and 0.22 Å, its bond to K, of 2.81 Å, shortens by 0.01 Å, and its 3 bonds to Ba, of 2.83 to 2.88 Å, change by between −0.01 and +0.07 Å.", "At a charge of +1, but for the move of the valence-band top to HSE06's, holes are bound hardly more deeply than in the perfect crystal, if at all, and may lie on the host. So that charge isn't counted. Whether a charge more positive than −1 is stable isn't known, since that turns on an energy that this method can't give.", "These numbers aren't settled, and are only for information. With the Fermi level at the valence-band top, the formation energy came out at 1.06 eV at a charge of +1 and 1.57 eV at 0. Counted from the valence-band top, the runs put the level (+1/−1) at 0.47 eV.", "O₂ is taken as no richer than at 1000 K and 1 bar, and all else is at 0 K. With the Fermi level less than 1.97 eV below the conduction-band bottom its energy is below zero, so it would form until it had pushed the Fermi level back."]}, "run_times": {"this_property": ["Our DFT code, r²SCAN single point, 2 runs (5 atoms): 6 s (128 k-points) and 8 s (9×9×9 k-mesh) on 4 vCPUs (AMD EPYC).", "Our DFT code, HSE06 single point with band energies (5 atoms, 128 k-points, bands at 2 k-points): 14 s on 16 vCPUs (AMD EPYC).", "Our DFT code, r²SCAN single point with band energies (5 atoms, 250 k-points, bands at 4 k-points): 6 s on 4 vCPUs (AMD EPYC).", "Our DFT code, r²SCAN DFPT Γ-point phonons, permittivity and Born charges with their ground state (5 atoms, 128 k-points, 128-point k-mesh for the density and further k-points of its own for the field's response): 19 s on 4 vCPUs (AMD EPYC).", "pydefect, finite-size charge corrections, 26 runs: 1 to 3 s each on 4 vCPUs, summing to 63 s.", "Its runs, timed or not, include those on the perfect crystal, and any on an element, but not those behind its hull of competing phases."]}}